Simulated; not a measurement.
{"formula": "Na3USn2S6", "space_group": "C2/m", "property": "band gap", "method": {"name": "HSE06, without phonons or spin–orbit coupling", "program": "dft", "known_error": "We have no test on such magnets, and in our tests on four magnetic dioxides of actinides HSE06 missed the measured gap by 0.3 eV on average."}, "notes": ["Whether the gap is direct is judged in the zone of the magnetic cell, which is twice as large as the crystal's primitive cell and folds its bands.", "Spin–orbit coupling, which is left out, splits a partly filled f shell, and may change this gap markedly.", "The remaining notes are on the crystal's structure and ground state.", "A partly filled 5f shell has several states in r²SCAN, and a calculation can end in one that is up to 0.1 eV per atom above the lowest, with another gap and another ranking of the magnetic orders.", "The ground state's moments on uranium are the spins alone, without the orbital moments that spin–orbit coupling brings. The real moments on uranium, and their order, may be quite different, or they may vanish.", "r²SCAN puts the filled 5f levels of uranium too high and the empty ones too low, so the real gap may be much wider than r²SCAN's.", "r²SCAN can choose the wrong magnetic order, or give one to a crystal that really has none."], "values": {"band_gap_eV": 1.58, "gap_type": "indirect, but nearly direct", "least_direct_gap_eV": 1.61, "band_gap_with_spin_orbit_eV": null}, "structure": {"cell": {"a": 7.119, "b": 12.343, "c": 6.885, "beta": 110.37}, "sites": [["Na", "2a", 0, 0, 0], ["Na", "4g", 0, 0.3279, 0], ["U", "2d", 0, 0.5, 0.5], ["Sn", "4h", 0, 0.1654, 0.5], ["S", "4i", 0.2672, 0, 0.7255], ["S", "8j", 0.2314, 0.3457, 0.73]], "relaxed_in": "r²SCAN", "starting_structure": "a calculated one from the Alexandria database"}, "ground_state": {"method": "r²SCAN", "program": "dft", "energy_above_hull_meV_per_atom": 26, "band_gap_eV": 0.98, "band_gap_with_spin_orbit_eV": 0.84, "magnetic_order": "antiferromagnetic"}, "notes_on_the_results": {"notes": ["HSE06 with spin–orbit coupling isn't set up here for magnets. The change that the coupling makes in r²SCAN would leave a gap of 1.44 eV, but what it does to this partly filled shell there needn't hold in HSE06."]}, "run_times": {"this_property": ["HSE06 single point with band energies, 2 runs (24 atoms, 18 k-points, bands at 8 k-points, spin-polarised): 6.9 to 15 min each on 32 vCPUs.", "PBEsol+U single point, 2 runs (24 atoms, 4 k-points, spin-polarised): 12 s to 4.7 min each on 4 vCPUs.", "PBEsol+U search for the lowest filling of the orbitals (24 atoms, 4 k-points, spin-polarised, light settings): 3.0 min on 4 vCPUs (AMD EPYC).", "Together these used 12 vCPU-hours."]}}